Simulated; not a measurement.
{"material": "amorphous SiO₂/largely crystalline HfO₂ with an oxide layer of 50% Al and 50% Ca, at 3.6×10¹⁴ cations/cm²", "family": "thinner and thicker dipole layers between amorphous silica and largely crystalline hafnia", "design": {"dopant": "Al", "codopant": "Ca", "share": 50, "cations": 4}, "added_cations_1e14_per_cm2": {"Al": 1.81, "Ca": 1.81}, "method": "Learned potentials made this structure. NEP89 quenched the two films, and PET-MAD relaxed them, and then, with every mass set to 25 u, melted the middle of the stack at 5000 K, held it at 3200 K for 4.5 ps, cooled it to 1400 K in 9 ps and then to 100 K, and relaxed it. r²SCAN at 500 eV (PAW, Γ point, dipole correction) then relaxed it for up to 12 steps, towards 0.12 eV/Å. Atoms tagged 0 stayed where the potentials put them, and those tagged 2 moved as one body. The undoped stacks' and crystalline oxides' values were calculated beforehand in the DFT code, with the same PAW files. A threshold shift is the vacuum step of a blank, which is the same stack with a layer of HfO₂, less this stack's. The blank's layer has as many cations as this one. What HSE06 adds to the blank is taken from a blank with eight. No cell was tested for whether bonds still join the silica to the hafnia.", "check_against_measurements": "At this dose the method failed its check. With La, Al and Y, mean shifts from the blank were 0.165 V off, where predicting no shift gives 0.166, though the three came out in the measured order. From the stack with no layer, which wasn't the check's zero, they were 0.05 V off. The measured values were interpolated or scaled from other doses, and the other elements and quantities are unchecked at this one. Measured with Al alone, in other stacks: +40 mV for each 10¹⁴/cm² (Suarez-Segovia et al., IEEE Electron Device Letters), and +0.12 V for 0.56 nm of its oxide (Zheng et al., IEEE Transactions on Electron Devices, 2022). No measured shift was compared for Ca.", "limits": "There is no silicon channel, gate metal or fixed charge, and the layer was put at the interface by hand. The potentials have no explicit long-range electrostatics. PET-MAD's energies favour large dipoles more than r²SCAN's do, so it probably exaggerates differences between layers. The slab's free faces can set its gap. The melt's height is fixed by an assumed volume for each oxide, which the added thickness mostly repeats.", "note": "This is one small glass. Its step scatters from glass to glass by 0.6 to 1.2 V, depending on the layer, so only the mean of many is a prediction. A state's shares are as the DFT code divides it among the atoms, and another division would give other shares.", "zero_of_the_shifts": "The blank only adds HfO₂ to HfO₂, which should shift nothing, yet its vacuum step lies 0.21 ± 0.05 V from that of the stack with no layer, for an unknown cause. So the zero of these shifts is unsure by about that much, and those from the blank were mostly more negative than the measured ones.", "threshold_shift_of_all_cells_V": {"mean": -0.305, "standard_error": 0.076, "cells": 128, "mean_from_the_stack_with_no_layer": -0.091}, "r2SCAN": {"vacuum_step_hafnia_less_silica_eV": -1.246, "slab_gap_eV": 4.439, "highest_filled_state_shares": {"Si": 0.0, "O": 0.95, "Hf": 0.02, "Al": 0.02, "Ca": 0.0}, "lowest_empty_state_shares": {"Si": 0.0, "O": 0.41, "Hf": 0.58, "Al": 0.0, "Ca": 0.01}, "threshold_shift_V": -0.712, "largest_force_left_eV_per_angstrom": 0.072, "dopants": {"Al": {"effective_coordination_number": 4.4, "oxygen_bond_angstrom": 1.809, "share_of_its_oxygens_on_Si": 0.33, "share_of_its_oxygens_on_Hf": 0.67}, "Ca": {"effective_coordination_number": 5.18, "oxygen_bond_angstrom": 2.376, "share_of_its_oxygens_on_Si": 0.33, "share_of_its_oxygens_on_Hf": 0.67}}, "Si_O_Si_bridges": 44, "oxygens_on_one_Si": 8, "O_O_bonds": 0}, "structure_from_the_learned_potentials": {"cell_angstrom": [10.5, 10.5, 27.0], "elements": "Si Si Si O Si O Si O O O O Si Si Si Si O O Si O Si Si O O Si O Si O O Si O O Si O Si O Si Si O Si Si Si O O O O O O O O Si O O O O Si O O O O O O O O O O O O O O O O O O Hf Hf O O O O O O O O O Hf O O O O O O O O Hf O O O Hf O Hf O O Hf O Hf Hf Hf O O O Hf O O Hf Hf O O Hf O O Hf Hf O O O Hf Hf O O Hf Hf O Hf O O O O Hf Hf O O Hf O O O Al O O Ca O Ca O Al", "tags": "101111000111011101011101101001101000010001110000010101001001000001010111211112112111222122212111221211221122222222112222112121111211212112121221111111111", "positions_angstrom": [[3.35, 7.16, 11.055], [4.583, 10.281, 6.117], [5.84, 5.91, 10.992], [0.961, 1.441, 10.492], [8.764, 1.342, 12.758], [8.366, 4.123, 10.089], [7.96, 3.932, 8.503], [3.571, 0.845, 5.359], [2.392, 4.998, 7.621], [1.988, 9.838, 11.977], [6.03, 6.85, 9.689], [9.182, 7.156, 12.12], [2.43, 1.911, 5.876], [3.383, 10.013, 11.103], [4.533, 3.12, 10.416], [3.264, 0.626, 9.928], [4.439, 0.126, 7.72], [1.53, 2.733, 11.356], [9.932, 1.533, 7.376], [9.357, 4.15, 11.39], [10.321, 0.311, 10.494], [4.664, 6.634, 11.88], [4.771, 2.489, 8.898], [1.453, 8.54, 12.82], [5.297, 4.525, 10.425], [3.667, 1.329, 8.522], [3.087, 6.199, 9.778], [2.744, 3.464, 5.448], [8.448, 7.494, 6.674], [8.179, 7.848, 13.26], [3.576, 8.592, 10.356], [3.612, 7.319, 6.404], [1.748, 2.519, 12.94], [7.721, 10.218, 5.936], [0.664, 5.128, 5.756], [2.115, 6.365, 8.453], [6.062, 6.389, 8.143], [8.821, 2.885, 12.319], [2.249, 4.91, 5.996], [8.604, 1.15, 8.229], [9.87, 1.815, 5.772], [2.923, 3.288, 10.683], [0.138, 9.37, 9.791], [8.958, 7.46, 10.524], [9.361, 3.34, 5.434], [0.924, 1.578, 5.307], [7.606, 2.42, 8.044], [9.434, 7.773, 7.952], [8.337, 8.736, 5.634], [10.076, 7.864, 9.405], [4.711, 6.505, 7.283], [5.162, 2.364, 11.674], [7.852, 10.403, 7.548], [9.76, 0.279, 12.017], [9.651, 4.77, 6.178], [9.295, 4.494, 7.751], [0.746, 6.743, 9.268], [6.132, 10.405, 5.59], [3.072, 6.178, 5.348], [9.46, 5.546, 12.244], [4.128, 8.732, 5.818], [7.008, 7.414, 7.368], [8.808, 6.131, 5.844], [6.715, 4.896, 8.132], [2.352, 7.602, 7.414], [10.48, 8.057, 12.439], [8.712, 0.802, 5.192], [2.334, 7.263, 12.31], [2.51, 1.845, 7.503], [8.987, 0.894, 9.746], [6.981, 5.885, 12.108], [0.393, 3.856, 11.007], [8.545, 1.528, 21.734], [3.059, 3.201, 17.566], [8.536, 10.05, 17.618], [7.305, 6.243, 15.669], [4.784, 6.889, 16.292], [8.514, 3.278, 19.78], [5.33, 1.613, 14.266], [9.752, 5.051, 18.155], [0.86, 8.514, 21.808], [6.163, 8.627, 14.536], [4.472, 5.0, 18.017], [7.264, 5.008, 17.847], [4.669, 5.016, 20.264], [8.548, 8.52, 21.744], [8.512, 10.267, 19.788], [4.499, 10.471, 16.267], [5.789, 3.269, 19.968], [3.299, 1.52, 21.746], [8.518, 6.778, 19.778], [9.361, 9.423, 15.784], [0.544, 6.772, 19.978], [0.662, 5.023, 16.545], [2.018, 3.762, 15.722], [9.822, 3.52, 16.094], [3.3, 8.511, 21.734], [7.258, 6.769, 21.36], [1.936, 1.492, 17.186], [9.925, 5.024, 20.265], [4.492, 3.1, 16.16], [9.886, 6.644, 16.124], [7.253, 3.274, 21.36], [3.266, 6.749, 19.786], [8.4, 6.659, 17.532], [3.114, 10.491, 17.731], [9.925, 8.519, 20.277], [3.259, 10.273, 19.789], [3.26, 3.26, 19.78], [3.298, 5.007, 21.74], [9.925, 1.521, 20.272], [0.858, 1.522, 21.802], [0.855, 5.022, 21.798], [7.256, 10.271, 21.368], [6.425, 6.644, 13.927], [4.348, 8.555, 18.169], [0.537, 3.271, 19.982], [2.01, 10.267, 21.378], [6.109, 8.517, 21.792], [0.538, 10.269, 19.994], [8.532, 3.297, 17.582], [5.805, 4.762, 16.41], [6.104, 5.02, 21.789], [4.589, 10.236, 12.112], [8.545, 5.028, 21.731], [3.249, 6.716, 17.639], [5.585, 8.763, 16.508], [7.311, 0.524, 12.708], [7.039, 0.049, 16.156], [2.008, 6.763, 21.371], [0.615, 8.274, 16.107], [1.914, 6.658, 16.12], [4.668, 1.521, 20.27], [9.751, 8.482, 18.11], [6.106, 1.526, 21.793], [9.274, 1.409, 18.023], [4.391, 1.593, 18.232], [4.676, 8.515, 20.267], [7.94, 9.737, 14.386], [5.784, 10.27, 19.984], [6.882, 2.82, 16.535], [2.009, 3.267, 21.369], [5.79, 6.766, 19.969], [1.976, 4.961, 18.048], [1.907, 8.895, 17.439], [5.612, 1.56, 15.99], [5.366, 5.019, 14.406], [1.432, 8.888, 14.394], [0.687, 2.013, 15.048], [9.109, 1.048, 14.305], [3.776, 3.39, 13.95], [7.197, 8.396, 17.654], [5.575, 1.024, 12.677]]}, "structure_after_r2SCAN": {"cell_angstrom": [10.5, 10.5, 27.0], "elements": "Si Si Si O Si O Si O O O O Si Si Si Si O O Si O Si Si O O Si O Si O O Si O O Si O Si O Si Si O Si Si Si O O O O O O O O Si O O O O Si O O O O O O O O O O O O O O O O O O Hf Hf O O O O O O O O O Hf O O O O O O O O Hf O O O Hf O Hf O O Hf O Hf Hf Hf O O O Hf O O Hf Hf O O Hf O O Hf Hf O O O Hf Hf O O Hf Hf O Hf O O O O Hf Hf O O Hf O O O Al O O Ca O Ca O Al", "tags": "101111000111011101011101101001101000010001110000010101001001000001010111211112112111222122212111221211221122222222112222112121111211212112121221111111111", "positions_angstrom": [[3.318, 7.15, 11.045], [4.583, 10.281, 6.117], [5.795, 5.862, 10.933], [0.915, 1.414, 10.325], [8.676, 1.252, 12.668], [8.328, 4.095, 10.086], [7.96, 3.932, 8.503], [3.571, 0.845, 5.359], [2.392, 4.998, 7.621], [1.935, 9.822, 11.938], [6.021, 6.852, 9.684], [9.17, 7.085, 12.111], [2.43, 1.911, 5.876], [3.317, 9.971, 11.037], [4.454, 3.111, 10.392], [3.222, 0.618, 9.902], [4.439, 0.126, 7.72], [1.459, 2.659, 11.254], [9.932, 1.533, 7.376], [9.299, 4.089, 11.395], [10.302, 0.274, 10.453], [4.666, 6.649, 11.847], [4.771, 2.489, 8.898], [1.423, 8.545, 12.828], [5.181, 4.523, 10.361], [3.667, 1.329, 8.522], [3.065, 6.164, 9.79], [2.744, 3.464, 5.448], [8.448, 7.494, 6.674], [8.054, 7.743, 13.12], [3.467, 8.555, 10.277], [3.612, 7.319, 6.404], [1.676, 2.313, 12.803], [7.721, 10.218, 5.936], [0.664, 5.128, 5.756], [2.115, 6.365, 8.453], [6.062, 6.389, 8.143], [8.752, 2.816, 12.3], [2.249, 4.91, 5.996], [8.604, 1.15, 8.229], [9.87, 1.815, 5.772], [2.846, 3.267, 10.619], [0.131, 9.324, 9.791], [8.983, 7.392, 10.519], [9.361, 3.34, 5.434], [0.924, 1.578, 5.307], [7.606, 2.42, 8.044], [9.434, 7.773, 7.952], [8.337, 8.736, 5.634], [10.076, 7.827, 9.399], [4.711, 6.505, 7.283], [5.045, 2.338, 11.666], [7.852, 10.403, 7.548], [9.808, 0.279, 11.998], [9.651, 4.77, 6.178], [9.295, 4.494, 7.751], [0.741, 6.712, 9.258], [6.132, 10.405, 5.59], [3.072, 6.178, 5.348], [9.417, 5.477, 12.264], [4.128, 8.732, 5.818], [7.008, 7.414, 7.368], [8.808, 6.131, 5.844], [6.715, 4.896, 8.132], [2.352, 7.602, 7.414], [10.448, 7.977, 12.533], [8.712, 0.802, 5.192], [2.333, 7.284, 12.322], [2.51, 1.845, 7.503], [8.943, 0.84, 9.745], [6.921, 5.675, 12.031], [0.329, 3.802, 10.993], [8.424, 1.216, 21.437], [2.89, 2.916, 17.292], [8.4, 9.769, 17.354], [7.124, 6.022, 15.489], [4.58, 6.65, 15.973], [8.394, 2.967, 19.482], [5.34, 1.33, 14.157], [9.636, 4.747, 17.855], [0.739, 8.202, 21.51], [6.0, 8.423, 14.316], [4.332, 4.72, 17.737], [7.148, 4.704, 17.602], [4.548, 4.705, 19.967], [8.428, 8.209, 21.446], [8.391, 9.956, 19.49], [4.306, 10.121, 15.974], [5.668, 2.958, 19.67], [3.178, 1.209, 21.449], [8.397, 6.467, 19.481], [9.193, 9.17, 15.506], [0.424, 6.461, 19.681], [0.505, 4.736, 16.228], [1.867, 3.416, 15.498], [9.673, 3.233, 15.79], [3.18, 8.2, 21.437], [7.138, 6.458, 21.063], [1.793, 1.159, 16.976], [9.804, 4.713, 19.968], [4.336, 2.821, 15.923], [9.718, 6.371, 15.834], [7.132, 2.962, 21.063], [3.145, 6.438, 19.489], [8.256, 6.362, 17.267], [2.963, 10.139, 17.449], [9.804, 8.208, 19.98], [3.138, 9.962, 19.492], [3.139, 2.949, 19.483], [3.178, 4.696, 21.443], [9.805, 1.21, 19.975], [0.737, 1.211, 21.505], [0.735, 4.711, 21.501], [7.136, 9.96, 21.071], [6.224, 6.427, 13.775], [4.248, 8.262, 17.91], [0.416, 2.96, 19.684], [1.889, 9.956, 21.08], [5.989, 8.206, 21.494], [0.417, 9.958, 19.697], [8.416, 2.992, 17.301], [5.675, 4.449, 16.196], [5.983, 4.709, 21.492], [4.57, 10.138, 11.984], [8.425, 4.717, 21.434], [3.058, 6.472, 17.317], [5.462, 8.476, 16.284], [7.269, 0.407, 12.433], [6.858, -0.217, 16.027], [1.888, 6.452, 21.074], [0.44, 7.996, 15.926], [1.728, 6.38, 15.762], [4.547, 1.21, 19.972], [9.673, 8.204, 17.799], [5.985, 1.215, 21.496], [9.179, 1.116, 17.746], [4.332, 1.241, 17.885], [4.556, 8.204, 19.97], [7.737, 9.584, 14.179], [5.663, 9.959, 19.686], [6.714, 2.524, 16.372], [1.888, 2.956, 21.071], [5.67, 6.455, 19.672], [1.83, 4.704, 17.734], [1.836, 8.426, 17.274], [5.42, 1.253, 15.908], [5.23, 4.749, 14.201], [1.391, 8.94, 14.393], [0.575, 1.65, 14.845], [8.884, 0.901, 14.223], [3.692, 3.09, 13.758], [7.092, 8.099, 17.426], [5.553, 0.922, 12.527]]}, "run_times": ["melt and quench of 2 cells with the learned potential PET-MAD, 64 runs (153 atoms): 3,004 to 7,152 s each on 4 vCPUs (AMD EPYC).", "r²SCAN relaxation, 128 runs (153 atoms): 80 to 699 s each on 16 vCPUs (AMD EPYC, Intel Xeon).", "HSE06 single point, 4 runs (153 atoms): 375 to 753 s each on 16 vCPUs (AMD EPYC, Intel Xeon)."]}